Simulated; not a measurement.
{"series": "A free film of a compound in the phase tetragonal (P4₂/nmc) with (112) faces, 8 layers of cations thick, at its crystal's own lattice, with 5 × (H2O taken up) on each face of the cell", "what_changes": "the compound", "about": "These values are gathered from the members' own records, and the series may have further members that aren't given here. A pair of members is compared in the methods that have both. The methods disagree on it if two put it in opposite orders, each by more than any stated margin, and it's otherwise too close to tell if one is within that margin. Signs are counted likewise. A percentage is null where the mean size is within the margin. Agreement between methods doesn't show that they're right.", "quantities": [{"quantity": "the mean surface energy of its two faces, against free H2O at 0 K, in J/m²", "methods_and_checks": ["Single points, in VASP unless another code is named, on r²SCAN+rVV10 structures that the learned potential PET-MAD searched, at 0 K with static nuclei. One-shot HSE06 is HSE06's energy and levels on r²SCAN+rVV10's orbitals, without self-consistency. r²SCAN+rVV10's adsorption energies of water, with no vibrations, against 10 heats measured on oxides' powders: 39% off on average (our mark is 25%), and 10 are too large in size; the changes between them are 59% off (mark 50%), and 26 of 33 go the right way. This missed our marks. r²SCAN+rVV10's adsorption energies of water and ammonia, with no vibrations, against 6 from thermal desorption off single faces of TiO2 and MgO: 24% off on average (our mark is 25%), and 5 are too large in size; the changes between them are 40% off (mark 50%), and 6 of 6 go the right way. This met our marks. r²SCAN+rVV10's surface energies with water, against 7 measured on powders: 62% off on average (our mark is 25%), and 0 are too large in size; the changes between them are 92% off (mark 50%), and 13 of 17 go the right way. This missed our marks. A search with twice the effort, from another seed, found a lower form, by over 0.02 J/m², in 3 of 34 films with an ending or moved ions that keep their phase. The largest gain was 0.09 J/m², or 8% of their mean surface energy. The records give the forms so found, but a film with no such start may have missed as much."], "members": [{"member": "HfO2", "note": "It has left its phase, as it was cut, and its middle fits the polar orthorhombic (Pca2₁) crystal. The bare film that its change counts from is only metastable, 0.30 J/m² over one that has left the phase, in r²SCAN+rVV10. Some of its molecules are on no cation, and its levels depend on how those are turned, so they aren't compared."}, {"member": "ZrO2", "note": "A film that we count as having left this phase is 0.19 J/m² lower in r²SCAN+rVV10. Any faces with which it leaves its phase are passed over, so its faces needn't be those that it has at other thicknesses. The bare film that its change counts from is only metastable, 0.11 J/m² over one that has left the phase, in r²SCAN+rVV10. Some of its molecules are on no cation, and its levels depend on how those are turned, so they aren't compared.", "r²SCAN+rVV10": -0.84, "r²SCAN": -0.782, "PBEsol": -0.827, "LDA": -1.39, "one-shot HSE06": -0.518}, {"member": "Hf0.5Zr0.5O2", "note": "A film that we count as having left this phase is 0.27 J/m² lower in r²SCAN+rVV10. Any faces with which it leaves its phase are passed over, so its faces needn't be those that it has at other thicknesses. Some of its molecules are on no cation, and its levels depend on how those are turned, so they aren't compared.", "r²SCAN+rVV10": -0.873, "r²SCAN": -0.824, "PBEsol": -0.874, "LDA": -1.445, "one-shot HSE06": -0.566}], "agreement": {"margin": 0.02, "all methods": {"on_each_member's_sign": {"agree": 2, "disagree": 0}, "on_each_pair's_order": {"agree": 1, "disagree": 0}}, "r²SCAN against r²SCAN+rVV10": {"on_each_member's_sign": {"agree": 2, "disagree": 0}, "on_each_pair's_order": {"agree": 1, "disagree": 0}, "mean_difference": 0.0535, "mean_absolute_difference_as_percent_of_the_mean_size": 6.2, "mean_absolute_difference_in_changes_between_members_as_percent_of_their_mean_size": 27.3}, "PBEsol against r²SCAN+rVV10": {"on_each_member's_sign": {"agree": 2, "disagree": 0}, "on_each_pair's_order": {"agree": 1, "disagree": 0}, "mean_difference": 0.006, "mean_absolute_difference_as_percent_of_the_mean_size": 0.8, "mean_absolute_difference_in_changes_between_members_as_percent_of_their_mean_size": 42.4}, "LDA against r²SCAN+rVV10": {"on_each_member's_sign": {"agree": 2, "disagree": 0}, "on_each_pair's_order": {"agree": 1, "disagree": 0}, "mean_difference": -0.561, "mean_absolute_difference_as_percent_of_the_mean_size": 65.5, "mean_absolute_difference_in_changes_between_members_as_percent_of_their_mean_size": 66.7}, "one-shot HSE06 against r²SCAN+rVV10": {"on_each_member's_sign": {"agree": 2, "disagree": 0}, "on_each_pair's_order": {"agree": 1, "disagree": 0}, "mean_difference": 0.315, "mean_absolute_difference_as_percent_of_the_mean_size": 36.7, "mean_absolute_difference_in_changes_between_members_as_percent_of_their_mean_size": 45.5}}}, {"quantity": "the film's energy over the compound's usual crystal, against free H2O at 0 K, in meV per cation", "methods_and_checks": ["Single points, in VASP unless another code is named, on r²SCAN+rVV10 structures that the learned potential PET-MAD searched, at 0 K with static nuclei. One-shot HSE06 is HSE06's energy and levels on r²SCAN+rVV10's orbitals, without self-consistency. r²SCAN+rVV10's adsorption energies of water, with no vibrations, against 10 heats measured on oxides' powders: 39% off on average (our mark is 25%), and 10 are too large in size; the changes between them are 59% off (mark 50%), and 26 of 33 go the right way. This missed our marks. r²SCAN+rVV10's adsorption energies of water and ammonia, with no vibrations, against 6 from thermal desorption off single faces of TiO2 and MgO: 24% off on average (our mark is 25%), and 5 are too large in size; the changes between them are 40% off (mark 50%), and 6 of 6 go the right way. This met our marks. r²SCAN+rVV10's surface energies with water, against 7 measured on powders: 62% off on average (our mark is 25%), and 0 are too large in size; the changes between them are 92% off (mark 50%), and 13 of 17 go the right way. This missed our marks. A search with twice the effort, from another seed, found a lower form, by over 0.02 J/m², in 3 of 34 films with an ending or moved ions that keep their phase. The largest gain was 0.09 J/m², or 8% of their mean surface energy. The records give the forms so found, but a film with no such start may have missed as much."], "members": [{"member": "HfO2", "note": "It has left its phase, as it was cut, and its middle fits the polar orthorhombic (Pca2₁) crystal. The bare film that its change counts from is only metastable, 0.30 J/m² over one that has left the phase, in r²SCAN+rVV10. Some of its molecules are on no cation, and its levels depend on how those are turned, so they aren't compared.", "r²SCAN+rVV10": -224.0, "r²SCAN": -192.8, "PBEsol": -228.0, "LDA": -414.6, "one-shot HSE06": -120.2}, {"member": "ZrO2", "note": "A film that we count as having left this phase is 0.19 J/m² lower in r²SCAN+rVV10. Any faces with which it leaves its phase are passed over, so its faces needn't be those that it has at other thicknesses. The bare film that its change counts from is only metastable, 0.11 J/m² over one that has left the phase, in r²SCAN+rVV10. Some of its molecules are on no cation, and its levels depend on how those are turned, so they aren't compared.", "r²SCAN+rVV10": -181.4, "r²SCAN": -145.7, "PBEsol": -159.9, "LDA": -346.3, "one-shot HSE06": -52.9}, {"member": "Hf0.5Zr0.5O2", "note": "A film that we count as having left this phase is 0.27 J/m² lower in r²SCAN+rVV10. Any faces with which it leaves its phase are passed over, so its faces needn't be those that it has at other thicknesses. Some of its molecules are on no cation, and its levels depend on how those are turned, so they aren't compared.", "r²SCAN+rVV10": -155.0, "r²SCAN": -121.6, "PBEsol": -143.5, "LDA": -328.9, "one-shot HSE06": -36.0}], "agreement": {"margin": 3.0, "all methods": {"on_each_member's_sign": {"agree": 3, "disagree": 0}, "on_each_pair's_order": {"agree": 3, "disagree": 0}}, "r²SCAN against r²SCAN+rVV10": {"on_each_member's_sign": {"agree": 3, "disagree": 0}, "on_each_pair's_order": {"agree": 3, "disagree": 0}, "mean_difference": 33.4, "mean_absolute_difference_as_percent_of_the_mean_size": 17.9, "mean_absolute_difference_in_changes_between_members_as_percent_of_their_mean_size": 6.5}, "PBEsol against r²SCAN+rVV10": {"on_each_member's_sign": {"agree": 3, "disagree": 0}, "on_each_pair's_order": {"agree": 3, "disagree": 0}, "mean_difference": 9.67, "mean_absolute_difference_as_percent_of_the_mean_size": 6.6, "mean_absolute_difference_in_changes_between_members_as_percent_of_their_mean_size": 37.0}, "LDA against r²SCAN+rVV10": {"on_each_member's_sign": {"agree": 3, "disagree": 0}, "on_each_pair's_order": {"agree": 3, "disagree": 0}, "mean_difference": -176.0, "mean_absolute_difference_as_percent_of_the_mean_size": 94.5, "mean_absolute_difference_in_changes_between_members_as_percent_of_their_mean_size": 37.2}, "one-shot HSE06 against r²SCAN+rVV10": {"on_each_member's_sign": {"agree": 3, "disagree": 0}, "on_each_pair's_order": {"agree": 3, "disagree": 0}, "mean_difference": 117.0, "mean_absolute_difference_as_percent_of_the_mean_size": 62.7, "mean_absolute_difference_in_changes_between_members_as_percent_of_their_mean_size": 35.8}}}, {"quantity": "the energy of the change from the bare film, against free H2O at 0 K, in eV for each (H2O taken up)", "methods_and_checks": ["Single points, in VASP unless another code is named, on r²SCAN+rVV10 structures that the learned potential PET-MAD searched, at 0 K with static nuclei. One-shot HSE06 is HSE06's energy and levels on r²SCAN+rVV10's orbitals, without self-consistency. r²SCAN+rVV10's adsorption energies of water, with no vibrations, against 10 heats measured on oxides' powders: 39% off on average (our mark is 25%), and 10 are too large in size; the changes between them are 59% off (mark 50%), and 26 of 33 go the right way. This missed our marks. r²SCAN+rVV10's adsorption energies of water and ammonia, with no vibrations, against 6 from thermal desorption off single faces of TiO2 and MgO: 24% off on average (our mark is 25%), and 5 are too large in size; the changes between them are 40% off (mark 50%), and 6 of 6 go the right way. This met our marks. r²SCAN+rVV10's surface energies with water, against 7 measured on powders: 62% off on average (our mark is 25%), and 0 are too large in size; the changes between them are 92% off (mark 50%), and 13 of 17 go the right way. This missed our marks. A search with twice the effort, from another seed, found a lower form, by over 0.02 J/m², in 3 of 34 films with an ending or moved ions that keep their phase. The largest gain was 0.09 J/m², or 8% of their mean surface energy. The records give the forms so found, but a film with no such start may have missed as much."], "members": [{"member": "HfO2", "note": "It has left its phase, as it was cut, and its middle fits the polar orthorhombic (Pca2₁) crystal. The bare film that its change counts from is only metastable, 0.30 J/m² over one that has left the phase, in r²SCAN+rVV10. Some of its molecules are on no cation, and its levels depend on how those are turned, so they aren't compared.", "r²SCAN+rVV10": -1.51, "r²SCAN": -1.377, "PBEsol": -1.354, "LDA": -1.715, "one-shot HSE06": -1.21}, {"member": "ZrO2", "note": "A film that we count as having left this phase is 0.19 J/m² lower in r²SCAN+rVV10. Any faces with which it leaves its phase are passed over, so its faces needn't be those that it has at other thicknesses. The bare film that its change counts from is only metastable, 0.11 J/m² over one that has left the phase, in r²SCAN+rVV10. Some of its molecules are on no cation, and its levels depend on how those are turned, so they aren't compared.", "r²SCAN+rVV10": -1.269, "r²SCAN": -1.125, "PBEsol": -1.104, "LDA": -1.49, "one-shot HSE06": -0.947}], "agreement": {"margin": 0.03, "all methods": {"on_each_member's_sign": {"agree": 2, "disagree": 0}, "on_each_pair's_order": {"agree": 1, "disagree": 0}}, "r²SCAN against r²SCAN+rVV10": {"on_each_member's_sign": {"agree": 2, "disagree": 0}, "on_each_pair's_order": {"agree": 1, "disagree": 0}, "mean_difference": 0.138, "mean_absolute_difference_as_percent_of_the_mean_size": 10.0, "mean_absolute_difference_in_changes_between_members_as_percent_of_their_mean_size": 4.6}, "PBEsol against r²SCAN+rVV10": {"on_each_member's_sign": {"agree": 2, "disagree": 0}, "on_each_pair's_order": {"agree": 1, "disagree": 0}, "mean_difference": 0.16, "mean_absolute_difference_as_percent_of_the_mean_size": 11.6, "mean_absolute_difference_in_changes_between_members_as_percent_of_their_mean_size": 3.7}, "LDA against r²SCAN+rVV10": {"on_each_member's_sign": {"agree": 2, "disagree": 0}, "on_each_pair's_order": {"agree": 1, "disagree": 0}, "mean_difference": -0.213, "mean_absolute_difference_as_percent_of_the_mean_size": 15.3, "mean_absolute_difference_in_changes_between_members_as_percent_of_their_mean_size": 6.6}, "one-shot HSE06 against r²SCAN+rVV10": {"on_each_member's_sign": {"agree": 2, "disagree": 0}, "on_each_pair's_order": {"agree": 1, "disagree": 0}, "mean_difference": 0.311, "mean_absolute_difference_as_percent_of_the_mean_size": 22.4, "mean_absolute_difference_in_changes_between_members_as_percent_of_their_mean_size": 9.1}}}, {"quantity": "the mean surface stress, in N/m", "methods_and_checks": ["Single points, in VASP unless another code is named, on r²SCAN+rVV10 structures that the learned potential PET-MAD searched, at 0 K with static nuclei. One-shot HSE06 is HSE06's energy and levels on r²SCAN+rVV10's orbitals, without self-consistency. It hasn't been checked against measurements. A search with twice the effort, from another seed, found a lower form, by over 0.02 J/m², in 3 of 34 films with an ending or moved ions that keep their phase. The largest gain was 0.09 J/m², or 8% of their mean surface energy. The records give the forms so found, but a film with no such start may have missed as much."], "members": [{"member": "HfO2", "note": "It has left its phase, as it was cut, and its middle fits the polar orthorhombic (Pca2₁) crystal. The bare film that its change counts from is only metastable, 0.30 J/m² over one that has left the phase, in r²SCAN+rVV10. Some of its molecules are on no cation, and its levels depend on how those are turned, so they aren't compared."}, {"member": "ZrO2", "note": "A film that we count as having left this phase is 0.19 J/m² lower in r²SCAN+rVV10. Any faces with which it leaves its phase are passed over, so its faces needn't be those that it has at other thicknesses. The bare film that its change counts from is only metastable, 0.11 J/m² over one that has left the phase, in r²SCAN+rVV10. Some of its molecules are on no cation, and its levels depend on how those are turned, so they aren't compared.", "r²SCAN+rVV10": -0.1}, {"member": "Hf0.5Zr0.5O2", "note": "A film that we count as having left this phase is 0.27 J/m² lower in r²SCAN+rVV10. Any faces with which it leaves its phase are passed over, so its faces needn't be those that it has at other thicknesses. Some of its molecules are on no cation, and its levels depend on how those are turned, so they aren't compared.", "r²SCAN+rVV10": -0.81}]}]}